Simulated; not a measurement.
{"formula": "Cu2AgZn3", "space_group": "P4/mmm", "property": "Bader charges", "method": {"name": "r²SCAN, with Bader's analysis of the density", "program": "our DFT code", "known_error": "In our tests on over 100 crystals, our DFT code's and VASP's mean charges of an element differed by 0.01 e in the median, and by about 0.3 e at most, in perchlorates, where our DFT code's match a calculation with all the electrons."}, "notes": ["A Bader charge is not an oxidation state: in a salt it's usually smaller, and in an alloy it also counts how the atoms share the space.", "Our own script averages the atoms' charges, and gives any maximum of the density on a bond between two like atoms of a non-metal or metalloid to those atoms.", "Electrons between the atoms, as in an electride, count as an atom's unless the density has a maximum there."], "structure": {"cell": {"a": 2.941, "c": 9.336}, "sites": [["Cu", "2g", 0, 0, 0.3464], ["Ag", "1a", 0, 0, 0], ["Zn", "1d", 0.5, 0.5, 0.5], ["Zn", "2h", 0.5, 0.5, 0.1923]], "relaxed_in": "r²SCAN", "starting_structure": "a calculated one from the Alexandria database"}, "values": {"mean_charges_e": {"Cu": -0.19, "Ag": -0.25, "Zn": 0.21}, "mean_basin_volumes_Å3": {"Cu": 12.8, "Ag": 17.4, "Zn": 12.6}}, "ground_state": {"method": "r²SCAN", "program": "our DFT code", "energy_above_hull_meV_per_atom": 22, "magnetic_order": "none"}, "run_times": {"this_property": ["Our DFT code, r²SCAN single point with Bader charges (6 atoms, 1,152 k-points): 22 s on 4 vCPUs (AMD EPYC)."]}}